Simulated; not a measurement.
{"formula": "Ba8Sb5I", "space_group": "I-4", "property": "spin–orbit splittings at the band edges", "method": {"name": "r²SCAN with spin–orbit coupling", "program": "dft", "known_error": "In our tests on 11 semiconductors with no atom heavier than tellurium, r²SCAN's split-off energies were typically 5% under the measured ones (in Carrier and Wei, arXiv:cond-mat/0403409), while its gaps are usually too narrow, and its spin splittings have had only one test against measurement (Sakano et al., arXiv:1205.3005)."}, "notes": ["The bands, and so the gap, were made self-consistent with spin–orbit coupling, with no atom moved.", "Coordinates of k are in the reciprocal axes of the conventional cell.", "The remaining notes are on the crystal's structure and ground state.", "The gap in r²SCAN+rVV10 is typically 20 to 30% too narrow, by our tests.", "With spin–orbit coupling a gap in r²SCAN+rVV10 is usually too narrow, so it needn't be nearer the real one than the gap without."], "structure": {"cell": {"a": 10.489, "c": 10.463}, "sites": [["Ba", "8g", 0.0726, 0.3154, 0.9358], ["Ba", "8g", 0.0773, 0.1664, 0.3037], ["Sb", "2a", 0, 0, 0], ["Sb", "8g", 0.1306, 0.2478, 0.6208], ["I", "2c", 0, 0.5, 0.25]], "relaxed_in": "r²SCAN+rVV10", "starting_structure": "a calculated one from the Alexandria database"}, "values": {"r²SCAN_gap_without_the_coupling_eV": 1.26, "r²SCAN_gap_with_the_coupling_eV": 1.09, "valence_top_at": "near k = (0.02, 0.06, 0)", "conduction_bottom_at": "Γ", "valence_spin_splitting_meV": 24, "valence_spin_splitting_coefficient_α_eV_Å": "under 0.05", "conduction_spin_splitting_meV": 0, "conduction_spin_splitting_coefficient_α_eV_Å": "under 0.05"}, "ground_state": {"method": "r²SCAN+rVV10", "program": "dft", "energy_above_hull_meV_per_atom": 0, "magnetic_order": "none"}, "notes_on_the_results": {"notes": ["Without the coupling, the valence edge at Γ has three levels within 7.7 meV. With it, the second pair of levels there lies 5.7 meV lower than the first, and the third 512 meV lower. The closest fit to one threefold level has a split-off energy of 509 meV. That doesn't count as a value, since without the coupling another level lies 519 meV lower, and the coupling here may be strong enough to mingle the two.", "Without the coupling, the conduction edge isn't a threefold level that lies clear of the other bands, so it gets no split-off energy.", "Spins at the valence edge: the band's two branches lie 24 meV apart. The edge lies 0.039 Å⁻¹ from Γ, where time reversal makes them meet, and 3.0 meV higher than the band there. Near Γ they have no splitting that is linear in k, or one with a coefficient under 0.05 eV Å. The fit gives about 0.017, which is too small to be resolved here.", "Spins at the conduction edge: the band's two branches lie within 1 meV of each other. Near Γ they have no splitting that is linear in k, or one with a coefficient under 0.05 eV Å. The fit gives about 0.016, which is too small to be resolved here."]}, "run_times": {"this_property": ["r²SCAN single point, 2 runs (14 atoms): 11 s (3×3×3 k-mesh) and 12 s (4×4×4 k-mesh) on 4 vCPUs (AMD EPYC).", "r²SCAN single point with band energies (14 atoms, 3×3×3 k-mesh, bands at 27 k-points): 14 s on 16 vCPUs (Intel Xeon).", "r²SCAN single point with band energies (14 atoms, 3×3×3 k-mesh, bands at 3 k-points): 8 s on 4 vCPUs (AMD EPYC).", "r²SCAN+SOC single point with band energies (14 atoms, 3×3×3 k-mesh, with a search for the band edges over many further k-points): 90 s on 16 vCPUs (Intel Xeon).", "Together these used 30 vCPU-minutes."]}}